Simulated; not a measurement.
{"formula": "Nb3CoAl3Ge2", "space_group": "P-62m", "property": "relaxed structure and formation energy", "method": {"name": "r²SCAN", "program": "dft", "known_error": "On alloys and other crystals with few anions or none in our tests, it missed measured formation enthalpies by 0.05 eV per atom and volumes by 1.5% on average. Its competing phases and elements may have used any of our builds. Put on one zero, their energies agreed within 0.13 meV per atom in nine of ten, but about one magnetic run in fifty ended in another state."}, "notes": ["A learned potential took the relaxation's first steps, and DFT finished it. No distortion of lower symmetry was looked for, except any that an order of spins or orbitals brings, so the crystal may be unstable against one.", "The hull is built from a list of measured and predicted phases of these elements, in the same method. Most of those were relaxed by a learned potential and then loosely by DFT, which in a few left the potential's cell as it was.", "In our tests the cohesive energies of 22 transition metals missed by 0.4 eV per atom on average, and a compound carries its elements' errors in proportion.", "The states at the Fermi level are averaged over about 0.1 eV.", "Our list of phases has no other structure of this formula, so none was compared.", "r²SCAN puts the magnetic metals Cr, Fe and Co too low in energy beside many of their compounds, so one that has been made can seem unstable, most of all where that element is among its competing phases. In our tests, the formation energies of CoSb, Co₂P, Zr₂Co, HfCo₂, FeGe, FeSi and Cr₃Si lay about 0.1 to 0.2 eV per atom above measured ones, but those of Pt's alloys with Cr or Fe (CrPt₃, FePt, FePt₃ and Fe₃Pt) lay about as far below."], "values": {"formation_energy_eV_per_atom": -0.398, "energy_above_hull_meV_per_atom": 99, "cohesive_energy_eV_per_atom": 5.13, "band_gap_eV": 0.0, "states_at_fermi_level_per_eV_per_atom": 0.28, "unenhanced_sommerfeld_coefficient_mJ_per_K2_per_mol_of_atoms": 0.67, "density_g_per_cm3": 6.87, "volume_Å3_per_atom": 15.14, "magnetic_order": "none", "dimensions_of_bonding": 3, "is_polar": false, "nearest_neighbours_Å": {"Co–Al": 2.4, "Al–Ge": 2.57, "Nb–Co": 2.64}, "neighbours": {"Nb": "1 Co at 2.64 Å, 4 Ge at 2.70 Å, 6 Al (4 at 2.92 and 2 at 2.99 Å) and 6 Nb (4 at 3.51 and 2 at 3.58 Å)", "Co": "6 Al at 2.40 Å and 3 Nb at 2.64 Å", "Al": "2 Co at 2.40 Å, 2 Ge at 2.57 Å, 2 Al at 2.76 Å and 6 Nb (4 at 2.92 and 2 at 2.99 Å)", "Ge": "3 Al at 2.57 Å and 6 Nb at 2.70 Å"}, "shortest_distances_of_other_pairs_Å": {"Co–Co": 3.58, "Ge–Ge": 3.58}, "lowest_mixture_of_other_formulas": [{"formula": "Nb5Ge3", "space_group": "I4/mcm", "share_of_atoms": 0.339, "formation_energy_eV_per_atom": -0.555, "structure_is_from": "Alexandria"}, {"formula": "NbAl3", "space_group": "I4/mmm", "share_of_atoms": 0.296, "formation_energy_eV_per_atom": -0.481, "structure_is_from": "the Materials Project"}, {"formula": "CoAl", "space_group": "Pm-3m", "share_of_atoms": 0.222, "formation_energy_eV_per_atom": -0.537, "structure_is_from": "the Materials Project"}, {"formula": "NbGe2", "space_group": "P6_222", "share_of_atoms": 0.143, "formation_energy_eV_per_atom": -0.329, "structure_is_from": "the Materials Project"}], "energy_above_that_mixture_meV_per_atom": 99}, "structure": {"cell": {"a": 6.629, "c": 3.58}, "sites": [["Nb", "3f", 0.399, 0, 0], ["Co", "1a", 0, 0, 0], ["Al", "3g", 0.7598, 0, 0.5], ["Ge", "2d", "1/3", "2/3", 0.5]], "relaxed_in": "r²SCAN", "before_relaxation": {"source": "a calculated one from the Alexandria database", "space_group": "P-62m", "cell": {"a": 6.694, "c": 3.582}, "sites": [["Nb", "3f", 0.3996, 0, 0], ["Co", "1a", 0, 0, 0], ["Al", "3g", 0.759, 0, 0.5], ["Ge", "2d", "1/3", "2/3", 0.5]]}}, "notes_on_the_results": {"notes": ["The formation energy is relative to bcc Nb, ferromagnetic fcc Co (lower in r²SCAN than its usual form), fcc Al and diamond Ge.", "No lower state came from starting with parallel or opposed spins."]}, "run_times": {"relaxation_and_ground_state": ["The learned potential PET-OMat, first guess at the structure, which DFT may not use (9 atoms): 10 s on 4 vCPUs (AMD EPYC).", "r²SCAN single point, 8 runs: from 9 s (9 atoms, 270 k-points, light settings) to 46 s (18 atoms, 135 k-points, spin-polarised, light settings) on 4 vCPUs, summing to 2.5 min.", "r²SCAN single point, 2 runs (18 atoms, 180 k-points, spin-polarised, light settings): 24 to 29 s each on 16 vCPUs (AMD EPYC).", "r²SCAN relaxation (9 atoms, 360 k-points, 5 steps): 22 s on 4 vCPUs (Intel Xeon).", "r²SCAN single point with band energies (9 atoms, 396 k-points, bands at 148 k-points): 26 s on 4 vCPUs (Intel Xeon).", "Together these used 28 vCPU-minutes."]}}